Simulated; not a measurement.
{"formula": "Hg2Os2O7", "space_group": "Fd-3m", "property": "altermagnetism and spin splitting", "method": {"name": "r²SCAN", "program": "dft", "known_error": "Its classing of a given order agreed with a second analysis for all 137 antiferromagnets in our tests, so it is as sure as the calculated order and structure."}, "notes": ["These values belong to the calculated collinear order, which may well not be the real one, and another order would have others.", "The values leave out spin–orbit coupling.", "The remaining notes are on the crystal's structure and ground state.", "Without a U, r²SCAN can turn an insulating oxide or halide with moments into a metal.", "The magnetic orders were compared without spin–orbit coupling, which is strong on Os, and can change which is lowest.", "r²SCAN can give a metal moments that are too large, or that the real one lacks, and can choose the wrong order."], "caution": "The crystal's structure or ground state is in some doubt; see the notes after the results.", "structure": {"origin_choice": 2, "cell": {"a": 10.285}, "sites": [["Hg", "16c", 0, 0, 0], ["Os", "16d", 0.5, 0.5, 0.5], ["O", "8a", 0.125, 0.125, 0.125], ["O", "48f", 0.4348, 0.125, 0.125]], "relaxed_in": "r²SCAN", "starting_structure": "a calculated one from the Materials Project"}, "values": {"is_altermagnet": false, "largest_spin_moment_within_a_sphere_μB": 1.0, "best_other_order_less_best_altermagnet_meV_per_magnetic_atom": -16}, "ground_state": {"method": "r²SCAN", "program": "dft", "energy_above_hull_meV_per_atom": 0, "magnetic_order": "antiferromagnetic"}, "notes_on_the_results": {"notes": ["In the calculated order, spins are opposed in 2/3 of the Os–Os pairs at 3.64 Å. The real crystal's pattern can be another.", "It isn't an altermagnet, since a translation takes one spin's atoms to the other's, which makes the two spins' bands the same at every k-point. Of the orders that were searched, the best altermagnet lies 16 meV per Os higher. That compares the best order of each sort on the structure and k-points of the search's rougher runs, and so leaves out what each gains by relaxing. The two oppose about the same shares of the near pairs of spins, so a list of orders by those shares may show them as one.", "The remaining notes are on the crystal's structure and ground state.", "In its magnetic order, a distortion shifts atoms by up to 0.06 Å, which is averaged out in the structure that is given."]}}